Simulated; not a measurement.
{"formula": "CaZrGeO5", "space_group": "C2/c", "property": "spin–orbit splittings at the band edges", "method": {"name": "r²SCAN with spin–orbit coupling", "program": "dft", "known_error": "In our tests on 11 semiconductors with no atom heavier than tellurium, r²SCAN's split-off energies were typically 5% under the measured ones (in Carrier and Wei, arXiv:cond-mat/0403409), while its gaps are usually too narrow, and its spin splittings have had only one test against measurement (Sakano et al., arXiv:1205.3005)."}, "notes": ["The bands, and so the gap, were made self-consistent with spin–orbit coupling, with no atom moved.", "The crystal has an inversion, which with time reversal keeps every level twofold, so no band's spins are split.", "The remaining notes are on the crystal's structure and ground state.", "The gap in r²SCAN is typically 20 to 30% too narrow, by our tests."], "structure": {"cell": {"a": 6.84, "b": 9.148, "c": 7.455, "beta": 113.18}, "sites": [["Ca", "4e", 0, 0.3305, 0.25], ["Zr", "4a", 0, 0, 0], ["Ge", "4e", 0, 0.6784, 0.25], ["O", "4e", 0, 0.0854, 0.25], ["O", "8f", 0.113, 0.2111, 0.6231], ["O", "8f", 0.1778, 0.4425, 0.9181]], "relaxed_in": "r²SCAN", "starting_structure": "a guess, made by putting other elements into a known structure and scaling its cell"}, "values": {"r²SCAN_gap_without_the_coupling_eV": 4.54, "r²SCAN_gap_with_the_coupling_eV": 4.53, "valence_top_at": "Γ", "conduction_bottom_at": "Γ", "valence_spin_splitting_meV": 0, "valence_spin_splitting_coefficient_α_eV_Å": 0, "conduction_spin_splitting_meV": 0, "conduction_spin_splitting_coefficient_α_eV_Å": 0}, "ground_state": {"method": "r²SCAN", "program": "dft", "energy_above_hull_meV_per_atom": 13, "magnetic_order": "none"}, "notes_on_the_results": {"notes": ["Without the coupling, neither edge is a threefold level that lies clear of the other bands, so no split-off energy is given."]}, "run_times": {"this_property": ["r²SCAN+SOC single point with band energies (16 atoms, 45 k-points, with a search for the band edges over many further k-points): 14 s on 16 vCPUs (AMD EPYC)."]}}